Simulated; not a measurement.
{"material": "amorphous Sr₀.₈Ta₀.₂O₁.₁₁N₀.₁₂ on Si", "family": "amorphous insulators on silicon, germanium and other cubic channels", "design": {"channel": "Si", "host": "Sr", "guest": "Ta", "share": 0.2, "nitrogen": 0.1}, "what": "one periodic stack of amorphous Sr₀.₈Ta₀.₂O₁.₁₁N₀.₁₂ and Si(001), with two interfaces", "formula": "Sr40Ta10N8O69Si88", "method": "A stack is periodic, with two abrupt interfaces on Si(001), and has no native oxide, interlayer, hydrogen or fixed charge. The insulator has just enough extra anions to take the electrons of the faces' cut bonds. The insulator was melted and quenched between the faces by the learned potential PET-MAD, with every mass set to 25 u, under restraints that keep the channel whole, its back bonds free of anions, the anions apart and the film unpolarised. Then r²SCAN relaxed it for up to about eight steps at one k-point, with the channel's inner planes held, and lined up the two sides by the potentials at their atoms. The insulator's edges are medians over 6 cells of the glass alone, which PET-MAD quenched and r²SCAN relaxed. They are from PBE0 with 1/ε∞ of exact exchange, in one snapshot of PET-MAD's zero-point and 300 K vibrations. The channel's edges are HSE06's at r²SCAN's lattice, with the valence edge raised as spin–orbit coupling raises r²SCAN's. The code is our DFT code, but for the channel's lattice and spin–orbit shift and the glass's ε∞, which are VASP's.", "check_against_measurements": {"summary": "This method failed its check, against internal photoemission from one group on 12 channels and photoemission from seven groups on silicon. Between channels, a change in the insulator's conduction edge over the channel's valence edge was 0.68 eV off (root mean square), where 0.5 was allowed and predicting no change gives 0.70. A change of insulator was 0.69 eV off for electrons, against 0.64, and 0.87 for holes, against 0.92. Without silica, both were about twice as far off as predicting no change. Against internal photoemission, the conduction edges of insulators other than silica lay 0.5 eV too low on silicon, on average, and 0.5 eV too high on germanium. Barriers for holes were 0.7 eV too high on average, and Al₂O₃'s and HfO₂'s on silicon 0.9 to 2.3 eV too high. Nine of the alloy channels weren't compared, SiGe among them. The channel's gap, which the barrier for electrons subtracts, is unchecked, as are the density, the permittivity and the bonds.", "properties": {}}, "caveats": ["The potential feels no long-range field, and it sets where the ions near the interface end up, and so the interface's dipole. Melting eight pairs again in r²SCAN moved their mean barriers by up to 0.7 eV, and the standard errors leave that out.", "A stack has a gap if r²SCAN gives it over 0.3 eV at its one k-point. The others are averaged in, and the mean is unsound if they are the majority.", "By our own rule, a cell is partly crystallised if its cations' strongest Bragg peak is over half a perfect crystal's. Glassy ones have 0.15 to 0.4 of it, and some lie between.", "The hybrid's gaps of these glasses can miss those of real films by about 2 eV either way. Silica's is 9.9 eV against a measured 8.9 (Afanas'ev and Stesmans, 2000)."], "this_stack": {"electron_barrier_ev": 0.869, "hole_barrier_ev": 2.577, "r2scan_gap_at_one_k_point_ev": 1.046}, "mean_of_all_stacks": {"electron_barrier_ev": 1.188, "hole_barrier_ev": 2.258, "percent_with_a_gap": 70.0}, "partly_crystallised": false, "strongest_bragg_peak_of_the_cations": 0.218, "mean_atom_of_the_channel_faces": {"bonds_to_insulator_anions": 2.0, "bonds_to_insulator_cations": 0.0, "bonds_along_the_face": 0.0, "share_with_under_four_bonds": 0.0}, "largest_force_left_ev_angstrom": 0.123, "quench_ps": 13.8, "structure_from_learned_potential": {"lattice_angstrom": [[10.88, 0.0, 0.0], [0.0, 10.88, 0.0], [0.0, 0.0, 36.627]], "sites_fractional": [["Si", 0.0234, 0.0168, 0.3755], ["Si", 0.2239, 0.2307, 0.3741], ["Si", 0.9863, 0.4689, 0.3699], ["Si", 0.2753, 0.7663, 0.372], ["Si", 0.4838, 0.9687, 0.3746], ["Si", 0.7759, 0.2605, 0.3684], ["Si", 0.5267, 0.5195, 0.3732], ["Si", 0.7291, 0.7311, 0.3722], ["Si", 0.1285, 0.3682, 0.3332], ["Si", 0.3757, 0.1216, 0.3374], ["Si", 0.1264, 0.8732, 0.3365], ["Si", 0.3806, 0.6227, 0.3356], ["Si", 0.6271, 0.3727, 0.334], ["Si", 0.8814, 0.1135, 0.3347], ["Si", 0.6213, 0.8684, 0.3345], ["Si", 0.8776, 0.6232, 0.3356], ["Si", 0.9991, 0.246, 0.2968], ["Si", 0.2498, 1.0, 0.2984], ["Si", 0.0012, 0.7499, 0.2982], ["Si", 0.2514, 0.5002, 0.2979], ["Si", 0.4979, 0.2471, 0.2982], ["Si", 0.7476, 0.997, 0.298], ["Si", 0.4985, 0.748, 0.2964], ["Si", 0.7512, 0.5012, 0.2971], ["Si", 0.125, 0.125, 0.2599], ["Si", 0.375, 0.375, 0.2599], ["Si", 0.125, 0.625, 0.2599], ["Si", 0.375, 0.875, 0.2599], ["Si", 0.625, 0.125, 0.2599], ["Si", 0.875, 0.375, 0.2599], ["Si", 0.625, 0.625, 0.2599], ["Si", 0.875, 0.875, 0.2599], ["Si", 0.0, 0.0, 0.2228], ["Si", 0.25, 0.25, 0.2228], ["Si", 0.0, 0.5, 0.2228], ["Si", 0.25, 0.75, 0.2228], ["Si", 0.5, 0.0, 0.2228], ["Si", 0.75, 0.25, 0.2228], ["Si", 0.5, 0.5, 0.2228], ["Si", 0.75, 0.75, 0.2228], ["Si", 0.125, 0.375, 0.1856], ["Si", 0.375, 0.125, 0.1856], ["Si", 0.125, 0.875, 0.1856], ["Si", 0.375, 0.625, 0.1856], ["Si", 0.625, 0.375, 0.1856], ["Si", 0.875, 0.125, 0.1856], ["Si", 0.625, 0.875, 0.1856], ["Si", 0.875, 0.625, 0.1856], ["Si", 0.0, 0.25, 0.1485], ["Si", 0.25, 0.0, 0.1485], ["Si", 0.0, 0.75, 0.1485], ["Si", 0.25, 0.5, 0.1485], ["Si", 0.5, 0.25, 0.1485], ["Si", 0.75, 0.0, 0.1485], ["Si", 0.5, 0.75, 0.1485], ["Si", 0.75, 0.5, 0.1485], ["Si", 0.125, 0.125, 0.1114], ["Si", 0.375, 0.375, 0.1114], ["Si", 0.125, 0.625, 0.1114], ["Si", 0.375, 0.875, 0.1114], ["Si", 0.625, 0.125, 0.1114], ["Si", 0.875, 0.375, 0.1114], ["Si", 0.625, 0.625, 0.1114], ["Si", 0.875, 0.875, 0.1114], ["Si", 0.9999, 0.0007, 0.0736], ["Si", 0.2471, 0.2525, 0.0734], ["Si", 0.9996, 0.5009, 0.0742], ["Si", 0.2552, 0.748, 0.0743], ["Si", 0.4979, 0.9997, 0.0737], ["Si", 0.7504, 0.2496, 0.0744], ["Si", 0.4979, 0.5043, 0.0727], ["Si", 0.7484, 0.7502, 0.0726], ["Si", 0.1245, 0.3804, 0.0359], ["Si", 0.3701, 0.1252, 0.0365], ["Si", 0.1311, 0.8748, 0.0387], ["Si", 0.3789, 0.6327, 0.0334], ["Si", 0.6242, 0.3751, 0.0373], ["Si", 0.8771, 0.1279, 0.0361], ["Si", 0.6179, 0.8724, 0.0351], ["Si", 0.879, 0.6262, 0.0355], ["Si", 0.9818, 0.2737, 0.9983], ["Si", 0.2619, 0.983, 0.9988], ["Si", 0.0321, 0.7373, 0.9998], ["Si", 0.2319, 0.5243, 0.9983], ["Si", 0.515, 0.2318, 0.001], ["Si", 0.7273, 0.0213, 0.0017], ["Si", 0.4783, 0.7761, 0.9894], ["Si", 0.7701, 0.4748, 0.0002], ["O", 0.8714, 0.3738, 0.3809], ["O", 0.3605, 0.6286, 0.5084], ["O", 0.9449, 0.6357, 0.6432], ["O", 0.8308, 0.0576, 0.559], ["O", 0.0315, 0.2262, 0.9597], ["Sr", 0.7441, 0.4368, 0.4369], ["O", 0.3625, 0.2099, 0.5649], ["O", 0.7111, 0.3192, 0.492], ["O", 0.2893, 0.7443, 0.7816], ["O", 0.9317, 0.0821, 0.8755], ["O", 0.5569, 0.8307, 0.7664], ["Sr", 0.9755, 0.0184, 0.9386], ["N", 0.1224, 0.1263, 0.3864], ["O", 0.7355, 0.2104, 0.9053], ["Sr", 0.0369, 0.986, 0.5329], ["O", 0.6246, 0.7012, 0.5241], ["Sr", 0.7139, 0.4887, 0.5331], ["Sr", 0.8974, 0.7641, 0.5915], ["Sr", 0.2486, 0.4995, 0.434], ["O", 0.3607, 0.0805, 0.8911], ["Sr", 0.4956, 0.2383, 0.409], ["O", 0.1362, 0.2372, 0.5136], ["O", 0.963, 0.3787, 0.7605], ["O", 0.1298, 0.6302, 0.9869], ["O", 0.3402, 0.4195, 0.7475], ["O", 0.4466, 0.6253, 0.7003], ["O", 0.9283, 0.5892, 0.5483], ["O", 0.5455, 0.5423, 0.5718], ["Sr", 0.5747, 0.0853, 0.925], ["Sr", 0.1627, 0.2586, 0.652], ["O", 0.896, 0.7869, 0.822], ["O", 0.6649, 0.9943, 0.8691], ["Sr", 0.7595, 0.0071, 0.4374], ["Sr", 0.5149, 0.7079, 0.6346], ["O", 0.6194, 0.485, 0.8818], ["Ta", 0.4677, 0.6812, 0.5451], ["Sr", 0.2913, 0.8689, 0.9141], ["O", 0.2882, 0.4643, 0.9622], ["O", 0.1426, 0.1413, 0.7118], ["Sr", 0.0985, 0.7116, 0.7508], ["O", 0.3526, 0.6673, 0.5882], ["O", 0.6408, 0.6125, 0.3849], ["O", 0.3961, 0.7831, 0.863], ["Sr", 0.947, 0.4392, 0.6002], ["Sr", 0.409, 0.9045, 0.8108], ["O", 0.7648, 0.9739, 0.9614], ["O", 0.1507, 0.8583, 0.7026], ["O", 0.7604, 0.3047, 0.84], ["Ta", 0.329, 0.4931, 0.7017], ["Ta", 0.0524, 0.9951, 0.7109], ["Sr", 0.2616, 0.6208, 0.8415], ["Sr", 0.7847, 0.2631, 0.7761], ["Sr", 0.7674, 0.7447, 0.9596], ["Sr", 0.7735, 0.8778, 0.7754], ["O", 0.2679, 0.3262, 0.8769], ["Sr", 0.3814, 0.8383, 0.7156], ["O", 0.9817, 0.8077, 0.9646], ["O", 0.2025, 0.0285, 0.9607], ["O", 0.7171, 0.5205, 0.9613], ["Sr", 0.9512, 0.4806, 0.6977], ["O", 0.6391, 0.0814, 0.51], ["N", 0.1721, 0.4013, 0.5857], ["Sr", 0.6012, 0.7437, 0.8808], ["O", 0.8752, 0.3752, 0.9876], ["O", 0.4497, 0.5127, 0.827], ["O", 0.9533, 0.3143, 0.6527], ["Sr", 0.8227, 0.7762, 0.6776], ["O", 0.7031, 0.8103, 0.6208], ["N", 0.114, 0.1228, 0.5928], ["O", 0.0942, 0.8335, 0.8772], ["O", 0.9726, 0.9646, 0.4144], ["Sr", 0.0358, 0.9956, 0.8251], ["Sr", 0.8216, 0.4184, 0.9036], ["Sr", 0.5026, 0.4929, 0.9422], ["N", 0.085, 0.6955, 0.4852], ["O", 0.6627, 0.4592, 0.7921], ["Sr", 0.497, 0.6073, 0.7695], ["O", 0.7784, 0.7981, 0.408], ["Sr", 0.1013, 0.1375, 0.4552], ["O", 0.2758, 0.29, 0.4126], ["O", 0.8237, 0.6916, 0.8976], ["O", 0.4828, 0.4631, 0.4121], ["Sr", 0.288, 0.9294, 0.5951], ["O", 0.3513, 0.383, 0.6623], ["N", 0.1701, 0.5567, 0.6995], ["O", 0.2389, 0.1288, 0.8156], ["O", 0.5401, 0.0209, 0.4122], ["O", 0.2247, 0.7088, 0.41], ["N", 0.0222, 0.5744, 0.8503], ["Ta", 0.9262, 0.6807, 0.5037], ["Ta", 0.7739, 0.1276, 0.8601], ["Sr", 0.2839, 0.8039, 0.4693], ["O", 0.4703, 0.2686, 0.9603], ["Sr", 0.1673, 0.2882, 0.7651], ["O", 0.3689, 0.8842, 0.9842], ["Sr", 0.2458, 0.2536, 0.9411], ["O", 0.8295, 0.5987, 0.4698], ["O", 0.8132, 0.3032, 0.5606], ["Sr", 0.6761, 0.9025, 0.5495], ["Ta", 0.3416, 0.1973, 0.8535], ["O", 0.1088, 0.8085, 0.5832], ["O", 0.9256, 0.9867, 0.6767], ["Ta", 0.5811, 0.4052, 0.8366], ["O", 0.3606, 0.849, 0.6514], ["Sr", 0.8937, 0.1308, 0.6175], ["Sr", 0.1672, 0.7087, 0.6451], ["Ta", 0.9607, 0.723, 0.8662], ["Sr", 0.9935, 0.7322, 0.4178], ["O", 0.9944, 0.96, 0.7572], ["Sr", 0.4139, 0.0743, 0.5154], ["O", 0.3771, 0.8684, 0.3866], ["O", 0.7204, 0.2201, 0.4079], ["Ta", 0.1886, 0.2445, 0.5622], ["O", 0.2281, 0.9945, 0.4901], ["O", 0.8964, 0.1235, 0.4874], ["O", 0.0419, 0.5115, 0.4085], ["O", 0.6196, 0.1247, 0.9926], ["N", 0.5275, 0.7367, 0.9479], ["O", 0.8731, 0.6815, 0.7376], ["Sr", 0.173, 0.6135, 0.5502], ["O", 0.8726, 0.8355, 0.5192], ["Sr", 0.8737, 0.5491, 0.795], ["Sr", 0.4019, 0.4091, 0.5986], ["Ta", 0.7805, 0.1826, 0.5212], ["O", 0.8162, 0.0786, 0.8082], ["O", 0.4459, 0.8636, 0.5471], ["N", 0.5001, 0.2465, 0.8366]]}, "structure_after_r2scan": {"lattice_angstrom": [[10.88, 0.0, 0.0], [0.0, 10.88, 0.0], [0.0, 0.0, 36.627]], "sites_fractional": [["Si", 0.023, 0.0218, 0.3761], ["Si", 0.2269, 0.231, 0.3743], ["Si", 0.9847, 0.4755, 0.369], ["Si", 0.2741, 0.7741, 0.3713], ["Si", 0.4847, 0.9741, 0.3735], ["Si", 0.7737, 0.2664, 0.3681], ["Si", 0.5288, 0.5226, 0.3719], ["Si", 0.7288, 0.7359, 0.371], ["Si", 0.13, 0.3711, 0.3339], ["Si", 0.3767, 0.1252, 0.3375], ["Si", 0.125, 0.8783, 0.3364], ["Si", 0.3793, 0.6262, 0.3357], ["Si", 0.6266, 0.3757, 0.3333], ["Si", 0.8798, 0.1168, 0.3354], ["Si", 0.6206, 0.8718, 0.3337], ["Si", 0.8773, 0.6279, 0.3349], ["Si", 1.0, 0.2473, 0.2972], ["Si", 0.2509, 0.002, 0.2983], ["Si", 0.003, 0.7523, 0.2978], ["Si", 0.2518, 0.5012, 0.2977], ["Si", 0.4985, 0.2483, 0.2978], ["Si", 0.7491, 0.9991, 0.2977], ["Si", 0.4987, 0.7491, 0.2962], ["Si", 0.7523, 0.5028, 0.2968], ["Si", 0.125, 0.125, 0.2599], ["Si", 0.375, 0.375, 0.2599], ["Si", 0.125, 0.625, 0.2599], ["Si", 0.375, 0.875, 0.2599], ["Si", 0.625, 0.125, 0.2599], ["Si", 0.875, 0.375, 0.2599], ["Si", 0.625, 0.625, 0.2599], ["Si", 0.875, 0.875, 0.2599], ["Si", 0.0, 0.0, 0.2228], ["Si", 0.25, 0.25, 0.2228], ["Si", 0.0, 0.5, 0.2228], ["Si", 0.25, 0.75, 0.2228], ["Si", 0.5, 0.0, 0.2228], ["Si", 0.75, 0.25, 0.2228], ["Si", 0.5, 0.5, 0.2228], ["Si", 0.75, 0.75, 0.2228], ["Si", 0.125, 0.375, 0.1856], ["Si", 0.375, 0.125, 0.1856], ["Si", 0.125, 0.875, 0.1856], ["Si", 0.375, 0.625, 0.1856], ["Si", 0.625, 0.375, 0.1856], ["Si", 0.875, 0.125, 0.1856], ["Si", 0.625, 0.875, 0.1856], ["Si", 0.875, 0.625, 0.1856], ["Si", 0.0, 0.25, 0.1485], ["Si", 0.25, 0.0, 0.1485], ["Si", 0.0, 0.75, 0.1485], ["Si", 0.25, 0.5, 0.1485], ["Si", 0.5, 0.25, 0.1485], ["Si", 0.75, 0.0, 0.1485], ["Si", 0.5, 0.75, 0.1485], ["Si", 0.75, 0.5, 0.1485], ["Si", 0.125, 0.125, 0.1114], ["Si", 0.375, 0.375, 0.1114], ["Si", 0.125, 0.625, 0.1114], ["Si", 0.375, 0.875, 0.1114], ["Si", 0.625, 0.125, 0.1114], ["Si", 0.875, 0.375, 0.1114], ["Si", 0.625, 0.625, 0.1114], ["Si", 0.875, 0.875, 0.1114], ["Si", 1.0, 0.0007, 0.0737], ["Si", 0.247, 0.2522, 0.0737], ["Si", 0.9991, 0.5007, 0.0744], ["Si", 0.2545, 0.7488, 0.0746], ["Si", 0.4992, 0.9981, 0.0738], ["Si", 0.7507, 0.2483, 0.0744], ["Si", 0.4973, 0.5042, 0.073], ["Si", 0.7479, 0.7505, 0.0729], ["Si", 0.1223, 0.3783, 0.0363], ["Si", 0.3699, 0.1237, 0.0373], ["Si", 0.1298, 0.8747, 0.0388], ["Si", 0.3782, 0.6333, 0.0339], ["Si", 0.6228, 0.3739, 0.0379], ["Si", 0.8759, 0.1252, 0.0357], ["Si", 0.6175, 0.8694, 0.0347], ["Si", 0.8778, 0.6271, 0.0363], ["Si", 0.9779, 0.2732, 0.9989], ["Si", 0.2636, 0.9812, 0.9995], ["Si", 0.0294, 0.7371, 0.0003], ["Si", 0.2282, 0.5256, 0.0004], ["Si", 0.5154, 0.2281, 0.0019], ["Si", 0.7265, 0.0177, 0.0012], ["Si", 0.478, 0.7732, 0.9897], ["Si", 0.7692, 0.4758, 0.0021], ["O", 0.8725, 0.3776, 0.3796], ["O", 0.3536, 0.6757, 0.5143], ["O", 0.9412, 0.6606, 0.6454], ["O", 0.8298, 0.0984, 0.5614], ["O", 0.0259, 0.2264, 0.9598], ["Sr", 0.757, 0.4551, 0.4361], ["O", 0.357, 0.245, 0.5688], ["O", 0.7028, 0.3468, 0.4904], ["O", 0.302, 0.7615, 0.779], ["O", 0.9221, 0.0877, 0.877], ["O", 0.5674, 0.8627, 0.7682], ["Sr", 0.9744, 0.0185, 0.9394], ["N", 0.1223, 0.1307, 0.3869], ["O", 0.7271, 0.2124, 0.9057], ["Sr", 0.0302, 0.0201, 0.5348], ["O", 0.6128, 0.744, 0.5276], ["Sr", 0.699, 0.523, 0.5309], ["Sr", 0.8942, 0.789, 0.5939], ["Sr", 0.2527, 0.5055, 0.4241], ["O", 0.3583, 0.0894, 0.8856], ["Sr", 0.4984, 0.2423, 0.4141], ["O", 0.1305, 0.2524, 0.518], ["O", 0.9519, 0.4016, 0.7593], ["O", 0.1269, 0.6301, 0.9873], ["O", 0.3491, 0.4471, 0.7507], ["O", 0.4442, 0.6546, 0.7019], ["O", 0.9222, 0.6191, 0.5498], ["O", 0.5477, 0.5845, 0.5766], ["Sr", 0.5705, 0.083, 0.9251], ["Sr", 0.1568, 0.299, 0.6559], ["O", 0.8797, 0.8119, 0.8266], ["O", 0.6472, 0.0171, 0.8625], ["Sr", 0.7616, 0.0165, 0.4359], ["Sr", 0.5138, 0.751, 0.6382], ["O", 0.6169, 0.4754, 0.8865], ["Ta", 0.4613, 0.7213, 0.5513], ["Sr", 0.291, 0.8765, 0.9146], ["O", 0.2856, 0.465, 0.9644], ["O", 0.1453, 0.165, 0.7145], ["Sr", 0.1027, 0.7284, 0.7538], ["O", 0.3439, 0.6871, 0.5941], ["O", 0.6417, 0.6169, 0.3844], ["O", 0.4085, 0.8096, 0.8646], ["Sr", 0.9347, 0.4627, 0.6], ["Sr", 0.4682, 0.9557, 0.8222], ["O", 0.7616, 0.9717, 0.9603], ["O", 0.1489, 0.8784, 0.7043], ["O", 0.749, 0.3149, 0.8407], ["Ta", 0.3329, 0.5174, 0.7046], ["Ta", 0.057, 0.0176, 0.7146], ["Sr", 0.2745, 0.66, 0.8376], ["Sr", 0.779, 0.283, 0.7752], ["Sr", 0.7663, 0.7424, 0.9571], ["Sr", 0.7837, 0.9011, 0.7758], ["O", 0.2629, 0.3425, 0.8842], ["Sr", 0.3817, 0.8687, 0.7219], ["O", 0.9784, 0.807, 0.9649], ["O", 0.2041, 0.0295, 0.9614], ["O", 0.7142, 0.5224, 0.9634], ["Sr", 0.9439, 0.5071, 0.698], ["O", 0.6272, 0.1163, 0.5158], ["N", 0.1642, 0.4336, 0.5885], ["Sr", 0.5902, 0.7061, 0.8805], ["O", 0.8726, 0.3761, 0.9877], ["O", 0.4792, 0.5613, 0.833], ["O", 0.9424, 0.3406, 0.6537], ["Sr", 0.826, 0.8068, 0.6803], ["O", 0.7083, 0.8527, 0.6252], ["N", 0.1128, 0.1547, 0.5982], ["O", 0.0945, 0.8459, 0.878], ["O", 0.9721, 0.9713, 0.4154], ["Sr", 0.0394, 0.017, 0.8276], ["Sr", 0.8162, 0.416, 0.9107], ["Sr", 0.4971, 0.4893, 0.9465], ["N", 0.072, 0.7319, 0.4877], ["O", 0.6621, 0.4731, 0.7924], ["Sr", 0.505, 0.6388, 0.7711], ["O", 0.7767, 0.8059, 0.4066], ["Sr", 0.1013, 0.1582, 0.4561], ["O", 0.2783, 0.2901, 0.4132], ["O", 0.839, 0.667, 0.8954], ["O", 0.4814, 0.4675, 0.4107], ["Sr", 0.2761, 0.971, 0.6031], ["O", 0.3594, 0.407, 0.6657], ["N", 0.1684, 0.5665, 0.7014], ["O", 0.2115, 0.176, 0.818], ["O", 0.5442, 0.0258, 0.411], ["O", 0.219, 0.72, 0.4094], ["N", 0.0435, 0.6114, 0.8365], ["Ta", 0.9146, 0.7134, 0.5059], ["Ta", 0.7689, 0.14, 0.8595], ["Sr", 0.2725, 0.8253, 0.4682], ["O", 0.4679, 0.2639, 0.9611], ["Sr", 0.1606, 0.324, 0.7663], ["O", 0.3704, 0.8838, 0.984], ["Sr", 0.2424, 0.2568, 0.9457], ["O", 0.8197, 0.6255, 0.4722], ["O", 0.7981, 0.3424, 0.5587], ["Sr", 0.6742, 0.9409, 0.5558], ["Ta", 0.3259, 0.2241, 0.8547], ["O", 0.104, 0.839, 0.5884], ["O", 0.9231, 0.0154, 0.683], ["Ta", 0.5829, 0.4192, 0.8379], ["O", 0.3583, 0.8818, 0.6564], ["Sr", 0.8931, 0.15, 0.6227], ["Sr", 0.1714, 0.7282, 0.6474], ["Ta", 0.9671, 0.7319, 0.8639], ["Sr", 0.9882, 0.7408, 0.4191], ["O", 0.0057, 0.9769, 0.761], ["Sr", 0.4051, 0.0988, 0.5216], ["O", 0.377, 0.8748, 0.386], ["O", 0.7209, 0.2292, 0.4082], ["Ta", 0.1831, 0.2748, 0.5662], ["O", 0.2297, 0.0178, 0.4914], ["O", 0.8876, 0.1501, 0.4881], ["O", 0.0338, 0.5193, 0.4086], ["O", 0.6194, 0.1221, 0.9922], ["N", 0.5251, 0.731, 0.948], ["O", 0.874, 0.7064, 0.739], ["Sr", 0.1652, 0.647, 0.5525], ["O", 0.8638, 0.8663, 0.5244], ["Sr", 0.8674, 0.5722, 0.793], ["Sr", 0.3971, 0.4488, 0.6013], ["Ta", 0.772, 0.2152, 0.5216], ["O", 0.8206, 0.101, 0.8079], ["O", 0.4456, 0.8989, 0.5606], ["N", 0.478, 0.2781, 0.8333]]}, "definitions": "The barrier for holes is the channel's valence edge less the insulator's, and that for electrons is the insulator's conduction edge less the channel's. By our own rule, the glass's valence edge passes over one filled level for every 20 anions, which in oxides usually puts it 0.2 to 0.7 eV under the highest, and with nitrogen can put it further. Its conduction edge passes over up to as many empty levels that are spread over fewer than ten atoms.", "run_times": ["r²SCAN and HSE06 on the channel's crystal in our DFT code (8 atoms): 26 s on 16 vCPUs (Intel Xeon).", "melt, quench and vibrations of the glass with PET-MAD, 6 runs (101 atoms): 1,513 to 2,271 s each on 4 vCPUs (AMD EPYC).", "r²SCAN relaxation of the glass in our DFT code, 6 runs (101 atoms): 267 to 800 s each on 16 vCPUs (AMD EPYC, Intel Xeon).", "levels of the glass in our DFT code, once with HSE06 and twice with dielectric-dependent PBE0, 6 runs (101 atoms): 280 to 465 s each on 16 vCPUs (AMD EPYC, Intel Xeon).", "melt and quench of the insulator on the channel with PET-MAD, 10 runs (215 atoms): 377 to 1,113 s each on 16 vCPUs (AMD EPYC, Intel Xeon).", "r²SCAN relaxation of the stack in our DFT code, 10 runs (215 atoms): 126 to 241 s each on 16 vCPUs (AMD EPYC, Intel Xeon)."]}